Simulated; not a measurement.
{"material": "amorphous SiO₂/largely crystalline HfO₂ with an oxide layer of Ce, at 10.9×10¹⁴ cations/cm²", "family": "thinner and thicker dipole layers between amorphous silica and largely crystalline hafnia", "design": {"dopant": "Ce", "codopant": null, "share": 50, "cations": 12}, "added_cations_1e14_per_cm2": {"Ce": 10.88}, "method": "Learned potentials made this structure. NEP89 quenched the two films, and PET-MAD relaxed them, and then, with every mass set to 25 u, melted the middle of the stack at 5000 K, held it at 3200 K for 4.5 ps, cooled it to 1400 K in 9 ps and then to 100 K, and relaxed it. r²SCAN at 500 eV (PAW, Γ point, dipole correction) then relaxed it for up to 12 steps, towards 0.12 eV/Å. Atoms tagged 0 stayed where the potentials put them, and those tagged 2 moved as one body. The undoped stacks' and crystalline oxides' values were calculated beforehand in the DFT code, with the same PAW files. A threshold shift is the vacuum step of a blank, which is the same stack with a layer of HfO₂, less this stack's. The blank's layer has as many cations as this one. What HSE06 adds to the blank is taken from a blank with eight. No cell was tested for whether bonds still join the silica to the hafnia.", "check_against_measurements": "At this dose the method failed its check. With La, Al and Y, mean shifts from the blank were 0.37 V off, where predicting no shift gives 0.29, though the three came out in the measured order. From the stack with no layer, which wasn't the check's zero, they were 0.20 V off. The measured values were interpolated or scaled from other doses, and the other elements and quantities are unchecked at this one. No measured shift was compared for Ce.", "limits": "There is no silicon channel, gate metal or fixed charge, and the layer was put at the interface by hand. The potentials have no explicit long-range electrostatics. PET-MAD's energies favour large dipoles more than r²SCAN's do, so it probably exaggerates differences between layers. The slab's free faces can set its gap. The melt's height is fixed by an assumed volume for each oxide, which the added thickness mostly repeats.", "note": "This is one small glass. Its step scatters from glass to glass by 0.6 to 1.2 V, depending on the layer, so only the mean of many is a prediction. A state's shares are as the DFT code divides it among the atoms, and another division would give other shares.", "zero_of_the_shifts": "The blank only adds HfO₂ to HfO₂, which should shift nothing, yet its vacuum step lies 0.41 ± 0.05 V from that of the stack with no layer, for an unknown cause. So the zero of these shifts is unsure by about that much, and those from the blank were mostly more negative than the measured ones.", "threshold_shift_of_all_cells_V": {"mean": -0.742, "standard_error": 0.063, "cells": 125, "mean_from_the_stack_with_no_layer": -0.341}, "r2SCAN": {"vacuum_step_hafnia_less_silica_eV": -0.479, "slab_gap_eV": 0.257, "highest_filled_state_shares": {"Si": 0.0, "O": 0.92, "Hf": 0.05, "Ce": 0.03}, "lowest_empty_state_shares": {"Si": 0.0, "O": 0.03, "Hf": 0.0, "Ce": 0.97}, "threshold_shift_V": -2.103, "largest_force_left_eV_per_angstrom": 0.753, "dopants": {"Ce": {"effective_coordination_number": 5.25, "oxygen_bond_angstrom": 2.251, "share_of_its_oxygens_on_Si": 0.54, "share_of_its_oxygens_on_Hf": 0.37}}, "Si_O_Si_bridges": 35, "oxygens_on_one_Si": 26, "O_O_bonds": 0}, "structure_from_the_learned_potentials": {"cell_angstrom": [10.5, 10.5, 31.0], "elements": "Si O O O O O Si O O O O O Si Si O Si O O O Si O O O Si O Si Si Si O O Si Si O Si Si Si O O O Si Si O Si O O Si O O O O O Si O Si O O O O Si O Si O Si O O O O O O O O O O O O O O O Hf Hf O O O O O Hf Hf Hf Hf O O O O O O O Hf O Hf Hf O Hf O Hf Hf O O O O O Hf O O O O O O Hf O O O Hf O O Hf Hf O Hf O O Hf O Hf Hf O Hf O O O O O O Hf Hf O O O O Ce Ce O Ce O O Ce O O O O O Ce Ce O O O O O O Ce Ce Ce O Ce Ce O O O O O Ce", "tags": "110111110011111110000100100001110110001000001000001010101010001011100111111222121221212111212211212222212221112112122112121111122212212211122211111111111111111111111111111111111111", "positions_angstrom": [[0.857, 5.154, 11.634], [6.977, 9.596, 15.375], [5.498, 1.942, 7.847], [10.345, 2.728, 17.192], [3.276, 6.97, 10.707], [7.333, 8.923, 12.944], [2.979, 5.766, 9.656], [5.025, 5.844, 16.593], [8.62, 5.064, 6.747], [3.021, 6.167, 8.053], [1.482, 4.228, 12.788], [1.751, 1.456, 11.843], [5.991, 1.546, 12.27], [6.374, 8.628, 14.236], [6.324, 7.044, 14.618], [5.117, 5.983, 15.006], [6.724, 0.604, 11.16], [2.45, 4.68, 5.844], [6.457, 4.384, 8.076], [3.416, 8.642, 6.308], [3.221, 0.674, 7.487], [8.307, 5.765, 9.256], [1.993, 8.897, 7.104], [6.089, 3.212, 7.024], [9.056, 7.549, 10.962], [8.752, 9.887, 7.369], [2.376, 6.126, 6.538], [6.188, 8.374, 7.859], [5.011, 3.895, 6.021], [3.707, 1.601, 9.939], [0.985, 8.9, 15.162], [3.201, 0.9, 11.33], [9.232, 0.253, 6.07], [8.599, 6.009, 10.818], [1.083, 3.796, 17.365], [0.744, 7.982, 7.63], [3.233, 3.182, 7.84], [9.786, 8.64, 7.542], [0.972, 7.825, 9.228], [7.53, 5.58, 7.863], [8.826, 3.444, 6.648], [0.48, 1.343, 7.687], [0.002, 1.269, 6.127], [3.533, 9.895, 5.278], [0.954, 6.62, 12.388], [3.462, 3.5, 6.24], [7.404, 2.807, 6.177], [4.726, 8.61, 7.241], [8.807, 0.345, 8.688], [3.287, 2.171, 5.333], [7.317, 5.633, 11.758], [3.953, 1.818, 8.388], [2.98, 9.829, 11.084], [2.821, 0.724, 5.88], [1.554, 5.087, 10.157], [9.991, 2.781, 5.72], [10.189, 10.167, 11.546], [9.069, 2.975, 8.19], [3.609, 8.307, 14.676], [6.768, 6.92, 7.441], [9.789, 1.638, 8.747], [0.836, 6.633, 6.7], [0.147, 1.246, 11.654], [7.237, 9.408, 7.195], [4.387, 1.26, 12.383], [10.268, 1.944, 10.228], [1.162, 10.084, 16.24], [3.229, 7.18, 5.627], [1.272, 0.677, 5.366], [8.106, 5.861, 18.008], [0.155, 8.956, 20.206], [6.344, 8.54, 9.462], [1.363, 3.888, 21.375], [9.034, 5.451, 21.922], [8.959, 1.93, 22.129], [10.099, 5.465, 25.673], [2.042, 5.471, 25.712], [7.61, 3.723, 23.904], [2.179, 2.118, 20.286], [0.894, 0.215, 25.293], [5.932, 6.76, 19.417], [10.136, 3.715, 23.716], [2.043, 8.964, 25.712], [7.431, 2.756, 17.637], [4.844, 5.477, 25.654], [9.981, 0.221, 21.413], [3.474, 8.97, 24.178], [9.931, 3.573, 21.446], [2.264, 5.429, 20.265], [3.711, 8.969, 22.102], [4.845, 1.976, 25.656], [1.877, 1.175, 18.392], [10.136, 7.217, 23.716], [4.885, 7.222, 23.696], [0.129, 1.922, 20.236], [6.135, 1.788, 21.262], [8.727, 5.473, 24.2], [3.626, 7.254, 20.114], [8.727, 1.973, 24.2], [0.894, 7.218, 25.295], [7.612, 7.225, 23.905], [6.135, 0.225, 25.288], [4.844, 8.974, 25.652], [2.208, 8.964, 20.612], [0.896, 3.716, 25.295], [2.356, 0.217, 23.894], [4.884, 3.72, 23.7], [1.512, 7.216, 21.473], [7.409, 3.481, 15.109], [3.713, 5.485, 21.998], [6.137, 3.724, 25.287], [4.497, 1.098, 16.215], [6.068, 9.082, 21.066], [7.284, 5.474, 25.717], [3.648, 1.989, 22.034], [2.359, 3.72, 23.898], [10.099, 8.973, 25.672], [4.293, 7.085, 18.073], [8.824, 0.886, 15.935], [2.046, 1.966, 25.712], [2.025, 3.832, 16.024], [6.137, 7.224, 25.285], [6.2, 3.874, 19.825], [8.691, 3.736, 19.849], [5.07, 7.197, 21.492], [7.529, 5.488, 20.048], [4.182, 4.71, 10.028], [3.476, 1.969, 24.18], [7.287, 1.976, 25.722], [7.608, 0.226, 23.906], [5.005, 3.756, 21.49], [7.284, 8.976, 25.718], [3.475, 5.472, 24.18], [4.892, 0.235, 21.576], [2.356, 7.22, 23.893], [8.726, 8.975, 24.199], [9.042, 9.021, 22.158], [3.602, 3.738, 20.118], [3.666, 0.242, 19.992], [4.883, 0.223, 23.699], [10.104, 1.966, 25.669], [10.135, 0.213, 23.713], [9.992, 7.319, 21.481], [7.282, 2.11, 19.587], [2.23, 8.898, 14.049], [6.266, 5.558, 21.719], [3.677, 8.414, 16.27], [0.224, 5.206, 17.024], [7.839, 9.348, 10.79], [8.775, 0.031, 14.077], [8.567, 0.397, 19.776], [10.3, 0.529, 17.84], [6.241, 3.121, 11.889], [1.635, 3.769, 18.849], [7.229, 8.97, 19.126], [9.633, 4.777, 14.524], [4.828, 9.012, 13.885], [9.716, 1.895, 12.829], [5.266, 4.752, 13.971], [0.956, 7.409, 15.809], [6.508, 1.348, 16.23], [5.148, 5.09, 11.833], [9.727, 4.926, 11.38], [0.205, 6.039, 19.793], [8.365, 7.41, 20.152], [10.185, 9.03, 14.229], [5.197, 8.882, 18.177], [3.682, 6.665, 14.385], [1.257, 5.32, 14.731], [8.602, 4.357, 16.8], [8.223, 3.716, 13.279], [6.315, 0.67, 18.426], [3.509, 10.38, 17.668], [1.475, 8.364, 11.222], [2.22, 8.815, 18.567], [9.378, 9.052, 17.78], [6.838, 1.364, 13.66], [2.441, 6.198, 18.274], [1.506, 0.251, 21.391], [0.362, 7.308, 18.115]]}, "structure_after_r2SCAN": {"cell_angstrom": [10.5, 10.5, 31.0], "elements": "Si O O O O O Si O O O O O Si Si O Si O O O Si O O O Si O Si Si Si O O Si Si O Si Si Si O O O Si Si O Si O O Si O O O O O Si O Si O O O O Si O Si O Si O O O O O O O O O O O O O O O Hf Hf O O O O O Hf Hf Hf Hf O O O O O O O Hf O Hf Hf O Hf O Hf Hf O O O O O Hf O O O O O O Hf O O O Hf O O Hf Hf O Hf O O Hf O Hf Hf O Hf O O O O O O Hf Hf O O O O Ce Ce O Ce O O Ce O O O O O Ce Ce O O O O O O Ce Ce Ce O Ce Ce O O O O O Ce", "tags": "110111110011111110000100100001110110001000001000001010101010001011100111111222121221212111212211212222212221112112122112121111122212212211122211111111111111111111111111111111111111", "positions_angstrom": [[0.804, 5.046, 11.482], [7.273, 9.573, 15.258], [5.498, 1.942, 7.847], [10.975, 2.599, 16.716], [3.321, 6.796, 10.782], [7.578, 8.895, 12.838], [2.968, 5.71, 9.627], [5.34, 5.631, 16.389], [8.62, 5.064, 6.747], [3.021, 6.167, 8.053], [1.454, 4.071, 12.577], [1.797, 1.305, 11.822], [6.045, 1.495, 12.169], [6.663, 8.583, 14.155], [6.723, 7.017, 14.583], [5.59, 5.847, 14.845], [6.811, 0.564, 11.069], [2.45, 4.68, 5.844], [6.457, 4.384, 8.076], [3.416, 8.642, 6.308], [3.221, 0.674, 7.487], [8.346, 5.802, 9.216], [1.993, 8.897, 7.104], [6.089, 3.212, 7.024], [9.12, 7.51, 10.967], [8.752, 9.887, 7.369], [2.376, 6.126, 6.538], [6.188, 8.374, 7.859], [5.011, 3.895, 6.021], [3.725, 1.579, 9.94], [1.255, 8.749, 14.803], [3.25, 0.776, 11.286], [9.232, 0.253, 6.07], [8.587, 5.99, 10.786], [1.604, 3.751, 17.032], [0.744, 7.982, 7.63], [3.233, 3.182, 7.84], [9.786, 8.64, 7.542], [0.982, 7.843, 9.24], [7.53, 5.58, 7.863], [8.826, 3.444, 6.648], [0.48, 1.343, 7.687], [0.002, 1.269, 6.127], [3.533, 9.895, 5.278], [0.95, 6.48, 12.292], [3.462, 3.5, 6.24], [7.404, 2.807, 6.177], [4.726, 8.61, 7.241], [8.807, 0.345, 8.688], [3.287, 2.171, 5.333], [7.228, 5.664, 11.621], [3.953, 1.818, 8.388], [3.018, 9.717, 10.962], [2.821, 0.724, 5.88], [1.511, 5.045, 10.018], [9.991, 2.781, 5.72], [10.142, 10.214, 11.358], [9.069, 2.975, 8.19], [3.92, 7.996, 14.378], [6.768, 6.92, 7.441], [9.789, 1.638, 8.747], [0.836, 6.633, 6.7], [0.187, 1.261, 11.578], [7.237, 9.408, 7.195], [4.469, 1.078, 12.332], [10.351, 2.012, 10.182], [1.536, 9.9, 15.882], [3.229, 7.18, 5.627], [1.272, 0.677, 5.366], [8.397, 5.685, 17.74], [0.516, 8.821, 19.908], [6.346, 8.507, 9.46], [1.747, 3.746, 21.054], [9.362, 5.334, 21.615], [9.175, 1.848, 21.686], [10.41, 5.347, 25.342], [2.353, 5.353, 25.381], [7.921, 3.605, 23.573], [2.527, 1.973, 19.972], [1.205, 0.097, 24.962], [6.274, 6.656, 19.139], [10.448, 3.597, 23.384], [2.354, 8.846, 25.381], [8.501, 2.023, 17.715], [5.155, 5.359, 25.323], [10.352, 0.058, 21.158], [3.786, 8.852, 23.846], [10.329, 3.498, 21.165], [2.631, 5.3, 19.948], [4.033, 8.853, 21.775], [5.156, 1.858, 25.324], [2.155, 0.993, 18.109], [10.447, 7.099, 23.385], [5.196, 7.104, 23.364], [0.447, 1.802, 19.938], [6.463, 1.668, 21.167], [9.038, 5.355, 23.869], [3.971, 7.173, 19.799], [9.038, 1.855, 23.868], [1.206, 7.1, 24.963], [7.923, 7.107, 23.573], [6.446, 0.107, 24.956], [5.155, 8.856, 25.32], [2.564, 8.834, 20.288], [1.207, 3.598, 24.963], [2.667, 0.099, 23.563], [5.195, 3.602, 23.368], [1.866, 7.074, 21.143], [7.547, 3.193, 15.444], [4.041, 5.369, 21.654], [6.448, 3.606, 24.956], [4.848, 1.051, 16.128], [6.392, 8.95, 20.773], [7.595, 5.356, 25.386], [3.945, 1.85, 21.676], [2.67, 3.602, 23.566], [10.41, 8.855, 25.34], [4.606, 6.963, 17.796], [9.242, 0.749, 15.684], [2.357, 1.848, 25.381], [2.509, 3.948, 15.682], [6.448, 7.106, 24.953], [6.681, 3.635, 19.573], [9.139, 3.714, 19.524], [5.385, 7.066, 21.209], [7.862, 5.379, 19.8], [4.163, 4.612, 9.96], [3.787, 1.851, 23.849], [7.598, 1.858, 25.391], [7.92, 0.108, 23.574], [5.357, 3.606, 21.184], [7.595, 8.858, 25.387], [3.786, 5.354, 23.848], [5.193, 0.107, 21.244], [2.667, 7.102, 23.562], [9.038, 8.857, 23.867], [9.379, 8.876, 21.831], [4.0, 3.597, 19.78], [3.972, 0.046, 19.643], [5.194, 0.105, 23.368], [10.415, 1.848, 25.337], [10.446, 0.095, 23.382], [10.351, 7.184, 21.196], [7.873, 1.916, 19.717], [2.525, 8.491, 13.717], [6.587, 5.424, 21.42], [3.87, 8.032, 15.968], [0.6, 5.081, 16.764], [7.907, 9.308, 10.686], [9.026, 0.003, 13.886], [8.955, 0.099, 19.574], [10.557, 0.509, 17.61], [6.15, 3.076, 11.735], [2.01, 3.612, 18.546], [7.558, 8.81, 18.879], [9.6, 4.6, 14.461], [5.119, 8.879, 13.736], [9.769, 1.895, 12.758], [5.992, 4.617, 13.86], [0.995, 7.288, 15.46], [6.853, 1.143, 16.398], [5.114, 5.051, 11.727], [9.671, 4.866, 11.308], [0.554, 5.891, 19.484], [8.764, 7.259, 19.819], [10.605, 9.062, 13.737], [5.538, 8.798, 17.751], [4.216, 6.393, 13.965], [1.245, 5.204, 14.495], [9.077, 3.996, 16.926], [8.02, 3.623, 13.464], [6.618, 0.642, 18.522], [3.706, 10.171, 17.304], [1.416, 8.357, 11.296], [2.521, 8.591, 18.241], [9.657, 8.929, 17.491], [6.998, 1.437, 13.511], [2.806, 6.015, 17.978], [1.854, 0.127, 21.07], [0.628, 7.252, 17.866]]}, "run_times": ["melt and quench of 2 cells with the learned potential PET-MAD, 64 runs (180 atoms): 2,544 to 5,465 s each on 4 vCPUs (AMD EPYC, Intel Xeon).", "r²SCAN relaxation, 127 runs (180 atoms): 558 to 12,392 s each on 16 vCPUs (AMD EPYC, Intel Xeon).", "HSE06 single point, 4 runs (180 atoms): 775 to 987 s each on 16 vCPUs (AMD EPYC, Intel Xeon)."]}